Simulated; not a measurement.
{"fragment": "CH3O", "formula": "CH3O", "covered_by": "Me-amd*, 4 in the cell, or 2.5 a nm²", "abbreviations": {"Me-amd": "N,N'-dimethylacetamidinate, C4H9N2"}, "face": "Ir(111)", "about": "Part of a network of reactions for the thermal atomic layer deposition of Ir on itself. The slab was cut from the crystal at rev-vdW-DF2's lattice (a = 3.859 Å), and is 11.1 Å thick, with its lowest 67% of atoms held. In rev-vdW-DF2's tests of this slab with Cl, CO and an adatom, a finer k-mesh than the energies' moved an energy of adsorption by up to 0.02 eV (1.0%), a wider cell (where the site was the same) by 0.05 eV (2.3%), and more held layers by 0.06 eV (2.9%), where the percentages are of those energies' mean size.", "method": "Plane-wave PAW DFT in our DFT code. rev-vdW-DF2 made the structures and vibrations, from starts that learned potentials proposed, and r²SCAN+rVV10, optB88-vdW and RPBE are single points on those structures. optB88-vdW is close kin to rev-vdW-DF2, so their agreement shows little. RPBE has no dispersion, so it binds large fragments too weakly, to the slab and to each other. A star marks what is adsorbed. Energies are electronic, with no zero-point energy unless they say so. PET-MAD ran with D3 dispersion. The slab is Ir150, with its lowest 100 atoms held, in a cell of 1.61 nm² by 30 Å, with a dipole correction. Its k-mesh is 2×2 shifted for structures and 3×3 shifted for energies, which are extrapolated from a Gaussian smearing of 0.2 eV. Each energy had a search for lower electronic states. rev-vdW-DF2's also tested for a magnet, and the other methods have spin only where it found one. In a bond or a structure the slab's atoms are marked (s) and the layer's (l), and z is from the slab's highest atom under the layer alone. Atoms count as bonded within 1.22 times the sum of their covalent radii plus 0.1 Å, and hollows of different stacking aren't told apart. Wavenumbers are with the slab held still, so by the reduced mass the stretch of a bond to one of its atoms is too low, by up to about half where that atom is much the lighter. The layer is held still too, so the stretch of a heavy atom's bond to one of its light atoms can be several times too low. The layer's copies are spectators, and whatever the equation names is added to them. Every structure has that same count, which stay whole on the slab but are arranged anew, and its energy is taken against the layer alone, as its own search arranged it, which needn't be the lowest way. What is added can squeeze the spectators into the rest of a small cell, which can cost more than on a wide face at this coverage. Only a metal atom that is added, bare or in a complex, may bond to spectators, and not if one of its ligands is their like. Any other bond to one counts as another species, and so as another step. Whether such a layer would form, or last at a process's temperature, isn't tested here.", "the_layer_alone_in_rev-vdW-DF2": {"copies_by_their_bonds": {"N to 1 Ir (×2)": 4}}, "known_errors": ["Against 9 binding energies of H, O and small molecules on Ru, Rh and Ir, derived from measurements, the mean absolute error was 0.33 eV (29% of the mean size) in rev-vdW-DF2, 0.49 (43%) in r²SCAN+rVV10, 0.33 (29%) in optB88-vdW and 0.29 (25%) in RPBE. In rev-vdW-DF2, all of them were too strong. RPBE's error is mostly that of NH₃ and two alkanes, which it binds too weakly or not at all. In rev-vdW-DF2, 7 differences between them of over 0.2 eV (0.61 on average) were 25% off, and 100% had the right sign. So rev-vdW-DF2 missed our pass mark (0.2 eV and 25%, with differences under 50% off and 85% right in sign). Trends between faces are barely tested. No measured case had a halogen, a precursor or a large ligand, or was on Mo or a compound.", "That check is of clean faces. Among spectators only two values were checked, water's binding among O on Ru and CO's barrier to burning among O on Rh (with 0.44 of a layer, against the measured 0.5), and the mean absolute error was 0.18 eV (20% of the mean size) in rev-vdW-DF2, 0.33 (37%) in r²SCAN+rVV10, 0.18 (21%) in optB88-vdW and 0.27 (30%) in RPBE. These are too few for a pass.", "A lower arrangement may exist. A fragment that is no step's reactant has seldom had such a start.", "Of 161 random states and tops on covered faces, a search twice as long from another seed found one lower by over 0.1 eV for 29 (18%), by 1.12 eV at most, and only a higher one for 25. It found one for 1 of the 2 that had none.", "In 14 random cases with no spin in the narrower cells, VASP's r²SCAN+rVV10 gave the saddles' heights over their two ends within 0.008 eV of this program's on average (1.0% of their mean size), and 0.04 eV at worst."], "search": "The learned potential PET-MAD relaxed 73 starts, and then 32 changes to the lowest. Some were set aside, as it broke up (1 start); a spectator broke up (1 start). Another learned potential relaxed the lowest again. DFT relaxed 4 of the proposed structures.", "reaction": "CH4(g) + H2O(g) → CH3O* + 1.5 H2(g)", "its_energy_eV": {"covered": {"rev-vdW-DF2": 1.09, "r²SCAN+rVV10": 1.1, "optB88-vdW": 0.96, "RPBE": 2.08, "range": "1.12 eV, 86% of their mean size (0.14 eV without RPBE)", "signs": "agree"}, "clean": {"rev-vdW-DF2": 1.13, "r²SCAN+rVV10": 1.09, "optB88-vdW": 1.07, "RPBE": 1.99}}, "rise_from_the_clean_face_eV": {"rev-vdW-DF2": -0.04, "r²SCAN+rVV10": 0.01, "optB88-vdW": -0.1, "RPBE": 0.1, "range": "0.20 eV, of values near zero (0.11 eV without RPBE)", "signs": "differ, but only by RPBE's"}, "in_rev-vdW-DF2": {"bonded": "O to 1 Ir", "bonded_on_the_clean_face": "O to 3 Ir", "bonds_to_the_slab_Å": {"O5–Ir(s)": [2.0]}, "own_bonds_Å": {"C1–H2": 1.12, "C1–H3": 1.12, "C1–H4": 1.11, "C1–O5": 1.39}, "bader_charge_e": -0.47, "bader_charges_e": {"C1": 0.53, "H2": -0.0, "H3": -0.0, "H4": -0.03, "O5": -0.97}, "work_function_eV": {"the_layer_alone": 3.1, "with_it": 3.11}, "wavenumbers_cm-1": "120 131 250 269 286 445 1032 1088 1112 1373 1380 1383 2726 2743 2846", "to_the_nearest_spectators_Å": ["O5–C(l) 2.86", "O5–C(l) 2.95", "H2–H(l) 3.54"], "structure_Å": "C1 0.00 0.00 2.66; H2 -0.99 0.47 2.44; H3 -0.10 -1.08 2.39; H4 0.19 0.07 3.75; O5 1.05 0.62 1.99; Ir(s) 1.05 0.65 -0.01; C(l) 0.77 3.35 2.81; C(l) 3.35 -1.04 2.79; H(l) -4.05 -1.20 3.09"}, "notes": ["Some of the clean face's values are from a cell of another width."], "run_times": ["a search for a fragment's layers with the learned potential PET-MAD (270 atoms): 10,262 s on 16 vCPUs (AMD EPYC).", "anneals by molecular dynamics, and relaxations with a learned potential, and not DFT (210 atoms): 48 s on one shared H100.", "relaxations with a learned potential, and not DFT, 2 runs (210 to 215 atoms): 1 to 2 s each on one shared H100.", "rev-vdW-DF2 relaxation of a slab in our DFT code, 8 runs (210 to 215 atoms): 314 to 781 s each on 16 vCPUs (AMD EPYC, Intel Xeon).", "rev-vdW-DF2 single point on a slab in our DFT code, with a search for lower electronic states, 2 runs (210 to 215 atoms): 1,086 to 1,728 s each on 32 vCPUs (Intel Xeon).", "a search for a fragment's poses with the learned potential PET-MAD (155 atoms): 706 s on 16 vCPUs (Intel Xeon).", "a search for a fragment's poses among spectators with the learned potential PET-MAD (215 atoms): 1,261 s on 16 vCPUs (Intel Xeon).", "r²SCAN+rVV10 single point on a slab in our DFT code, with a search for lower electronic states, 2 runs (210 to 215 atoms): 612 to 998 s each on 32 vCPUs (Intel Xeon).", "optB88-vdW single point on a slab in our DFT code, with a search for lower electronic states, 2 runs (210 to 215 atoms): 166 to 194 s each on 32 vCPUs (Intel Xeon).", "RPBE single point on a slab in our DFT code, with a search for lower electronic states, 2 runs (210 to 215 atoms): 217 to 258 s each on 32 vCPUs (Intel Xeon).", "rev-vdW-DF2 single point on a slab in our DFT code, with a search for lower electronic states (210 atoms): 254 s on 16 vCPUs (Intel Xeon).", "rev-vdW-DF2 force constants of an adsorbate by finite differences in our DFT code (215 atoms): 6,582 s on 16 vCPUs (Intel Xeon)."]}